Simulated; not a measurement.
{"reaction": "TaOF3 → TaOF2 + F", "what": "Loss of F from trifluorooxotantalum as a radical, in the gas", "about": "Each species is calculated as one uncharged molecule in vacuum, in its lowest form found, whatever its form in a real solid, liquid or vapour. Molecules are chosen to fill series, and some have never been made.", "series": ["Loss of F from MOF3 as a radical, in the gas", "Loss of X from Ta(O)X3 as a radical, in the gas", "Loss of F from TaF3Z (Z doubly bound) as a radical, in the gas"], "method": {"program": "The DFT code, in Gaussian basis sets, with all electrons and scalar relativity (X2C).", "structures": "Shapes, conformers and spins were searched with the learned potential OrbMol-v2. The lowest few of each spin were then relaxed in PBE0-D3(BJ), which also gave the harmonic vibrations. That used x2c-TZVPPall on C and H, and the energies' basis on other atoms.", "energies": "Single points on those structures, each with a search for lower electronic states, in x2c-TZVPPall (quadruple zeta from K on) with added diffuse functions, and with no counterpoise correction. Open shells are unrestricted, and so is a singlet where that lowers it. Each species has the spin that is lowest in ωB97M-V, which is the main method. ωB97M(2) is a double hybrid. Its second-order term can fail badly for a partly filled d shell, above all in the first row.", "CCSD(T)": "On restricted Hartree–Fock orbitals, in x2c-TZVPPall, plus MP2's change on going to x2c-QZVPPall with added diffuse functions. Hf to Hg instead have cc-pwCVTZ-PP and cc-pwCVQZ-PP, with core potentials. The valence is correlated, with any shells just under it, and the rest is frozen. It isn't extrapolated to a complete basis.", "thermal_terms": "An ideal gas at 1 bar, of rigid rotors with PBE0-D3(BJ)'s unscaled harmonic vibrations. The entropy of modes under about 100 cm⁻¹ is damped by Grimme's formula. Only one conformer counts, so entropies and free energies of floppy molecules are rough. All the methods share these terms, and the spin–orbit shift.", "charges_and_bond_orders": "Intrinsic charges and spin populations come from the DFT code's own form of intrinsic atomic orbitals, and bond orders are Wiberg–Mayer indices in similar orbitals.", "spin_orbit_coupling": "Its shift is that of self-consistent two-component PBE0, in a triple-zeta basis with spin–orbit core potentials on heavy atoms. A light degenerate radical has its first-order lowering instead, and a free F, Cl or Br atom has its hydride's shift plus that lowering (an atom's from the DFT code's built-in PBE atom)."}, "check_against_measurements": "On 30 measured transition metals' bond enthalpies (nearly all to F, Cl or methyl, and none of them to Zr or Hf), ωB97M-V is off by a mean of 18 kJ/mol (4.8%), and passes the marks that were set beforehand. Its changes between like molecules are 23% off, and 47 of the 49 clear ones have the right sign. The other methods' mean errors are PBE0-D3(BJ) 3.7%, r²SCAN-D4 6.2%, ωB97M(2) 5.3%, CCSD(T) 3.8% on 25. CCSD(T)'s leaves out 1 case with a free Cu atom or opposed spins, withheld by a rule made after this check showed that such values can be far off.", "check_of_the_search": "Of 139 random reactions that were searched again, with 2.5 times the effort and other random starts, 0 of 263 species and 2 of 32 saddles came out over 4 kJ/mol lower. The largest fall in a barrier was 41 kJ/mol (13%). The reaction enthalpies moved by a mean of 0.1 kJ/mol (0.04%). That leaves out 1 whose repeat hadn't ended.", "products_less_reactants": {"enthalpy_at_298_K_kJ_per_mol": {"ωB97M-V": 626.2, "PBE0-D3(BJ)": 615.8, "r²SCAN-D4": 632.0, "ωB97M(2)": 623.9, "CCSD(T)": 629.4}, "agreement": "The 5 values agree on its sign. They span 16 kJ/mol, or 3% of ωB97M-V's.", "its_parts_kJ_per_mol": {"ωB97M-V electronic energy": 632.5, "spin–orbit shift": -2.4, "PBE0-D3(BJ) zero-point energy": -8.3, "heating to 298 K": 4.4}, "PBE0-D3(BJ)_entropy_at_298_K_J_per_mol_K": 157, "ωB97M-V_Gibbs_energy_at_1_bar_kJ_per_mol": {"298 K": 579, "500 K": 548, "700 K": 518}, "D3(BJ)_dispersion's_part_of_PBE0's_value_kJ_per_mol": 2.0}, "the_broken_bond_in_PBE0-D3(BJ)": {"ligand": "F", "distances_Å": {"Ta–F": 1.859}, "bond_order": 0.81, "relaxed_force_constant_N_per_m": 479, "ligand's_intrinsic_charge_e": -0.48, "ligand's_Bader_charge_e": -0.67, "electronic_energy_to_part_the_unrelaxed_fragments_kJ_per_mol": 643, "their_relaxation_afterwards_kJ_per_mol": {"the rest": -21, "the ligand": 0}}, "ceilings_on_the_rate": {"method": "A rough ceiling, as no path was searched: the equilibrium constant, times the rate at which the two products would rejoin if every collision of hard spheres 5 Å across did so, and at most kT/h. A barrier to rejoining, a change of spin or the need to line up makes the real rate lower, perhaps by powers of ten. It's the forward rate alone, in the high-pressure limit, so a small molecule at a reactor's pressure can be far slower, and a surface far faster. The rates aren't checked against measurements, and an error of 10 kJ/mol changes one 8-fold at 300 °C. The methods share their entropies, whose error can be tenfold too, and isn't in the spread.", "200 °C": {"log10_of_the_rate_per_s": {"ωB97M-V": -51.0, "PBE0-D3(BJ)": -49.9, "r²SCAN-D4": -51.7, "ωB97M(2)": -50.8, "CCSD(T)": -51.4}, "spread_across_methods_in_powers_of_ten": 1.8, "in_ωB97M-V": {"set_by": "the products' parting", "ΔH_kJ_per_mol": 627, "log10_of_the_prefactor_of_exp(−ΔH/RT)_per_s": 18.1}}, "300 °C": {"log10_of_the_rate_per_s": {"ωB97M-V": -39.0, "PBE0-D3(BJ)": -38.1, "r²SCAN-D4": -39.6, "ωB97M(2)": -38.8, "CCSD(T)": -39.3}, "spread_across_methods_in_powers_of_ten": 1.5, "in_ωB97M-V": {"set_by": "the products' parting", "ΔH_kJ_per_mol": 627, "log10_of_the_prefactor_of_exp(−ΔH/RT)_per_s": 18.1}}, "400 °C": {"log10_of_the_rate_per_s": {"ωB97M-V": -30.6, "PBE0-D3(BJ)": -29.8, "r²SCAN-D4": -31.1, "ωB97M(2)": -30.4, "CCSD(T)": -30.9}, "spread_across_methods_in_powers_of_ten": 1.3, "in_ωB97M-V": {"set_by": "the products' parting", "ΔH_kJ_per_mol": 627, "log10_of_the_prefactor_of_exp(−ΔH/RT)_per_s": 18.0}}}, "species": [{"species": "TaOF3", "name": "trifluorooxotantalum", "formula": "F3OTa", "spin": "singlet", "starts_relaxed": {"by the learned potential": 16, "by DFT, until clearly higher": 3}, "in_PBE0-D3(BJ)": {"bonds_to_the_centre": [{"ligand": "O", "count": 1, "distances_Å": {"Ta–O": 1.701}, "bond_order": 1.97, "relaxed_force_constant_N_per_m": 918, "ligand's_intrinsic_charge_e": -0.6}, {"ligand": "F", "count": 3, "distances_Å": {"Ta–F": 1.859}, "bond_order": 0.81, "relaxed_force_constant_N_per_m": 479, "ligand's_intrinsic_charge_e": -0.48}], "angles_degrees": {"F–Ta–F": [111], "F–Ta–O": [108]}, "centre's_charge_e": {"intrinsic": 2.04, "Bader": 2.97}, "dipole_moment_D": 1.81, "highest_filled_level_eV": -10.31, "orbital_gap_eV": 8.76, "zero_point_energy_kJ_per_mol": 25.2, "entropy_at_298_K_J_per_mol_K": 327, "strongest_harmonic_infrared_bands_[cm⁻¹,km/mol]": [[172, 23], [199, 12], [268, 20], [699, 353], [1043, 144]], "atoms_Å": "Ta 0.000 0.000 0.000; O -0.243 -1.199 -1.182; F -1.657 0.738 0.407; F 0.754 -0.818 1.489; F 1.145 1.277 -0.716"}}, {"species": "TaOF2", "name": "difluorooxotantalum", "formula": "F2OTa", "spin": "doublet", "⟨S²⟩_in_ωB97M-V": 0.752, "starts_relaxed": {"by the learned potential": 16, "by DFT, until clearly higher": 5}, "in_PBE0-D3(BJ)": {"bonds_to_the_centre": [{"ligand": "O", "count": 1, "distances_Å": {"Ta–O": 1.703}, "bond_order": 2.02, "relaxed_force_constant_N_per_m": 898, "ligand's_intrinsic_charge_e": -0.6}, {"ligand": "F", "count": 2, "distances_Å": {"Ta–F": 1.871}, "bond_order": 0.8, "relaxed_force_constant_N_per_m": 453, "ligand's_intrinsic_charge_e": -0.5}], "angles_degrees": {"F–Ta–F": [132], "F–Ta–O": [114]}, "centre's_charge_e": {"intrinsic": 1.6, "Bader": 2.39}, "centre's_intrinsic_spin_population": 1.07, "dipole_moment_D": 2.04, "highest_filled_level_eV": -7.22, "orbital_gap_eV": 3.88, "zero_point_energy_kJ_per_mol": 17.0, "entropy_at_298_K_J_per_mol_K": 326, "strongest_harmonic_infrared_bands_[cm⁻¹,km/mol]": [[172, 6], [257, 6], [677, 56], [686, 168], [1033, 144]], "atoms_Å": "Ta 0.000 0.000 0.000; O 0.386 -1.656 0.099; F -1.735 0.345 -0.611; F 1.387 1.141 0.525"}}, {"species": "F", "name": "fluorine atom", "formula": "F", "smiles": "[F]", "spin": "doublet", "⟨S²⟩_in_ωB97M-V": 0.752}], "run_times": ["search over shapes, conformers and spins, with the learned potential OrbMol-v2, 2 runs (4 to 5 atoms): 18 to 19 s each on 4 vCPUs (AMD EPYC).", "PBE0-D3(BJ) relaxations and vibrations, in the DFT code, 3 runs (1 to 5 atoms): 4 to 410 s each on 4 vCPUs (AMD EPYC).", "single points in four functionals, with PBE0's charges and bond orders, in the DFT code, 3 runs (1 to 5 atoms): 3 to 117 s each on 4 vCPUs (AMD EPYC).", "PBE0 single points without and with spin–orbit coupling, in the DFT code, 3 runs (2 to 5 atoms): 3 to 36 s each on 4 vCPUs (AMD EPYC).", "CCSD(T) in a triple-zeta basis, and MP2 in a quadruple-zeta one, in the DFT code, 2 runs (4 to 5 atoms): 53 to 97 s each on 8 vCPUs (AMD EPYC, Intel Xeon).", "CCSD(T) in a triple-zeta basis, and MP2 in a quadruple-zeta one, in the DFT code (1 atoms): 4 s on 4 vCPUs (AMD EPYC).", "PBE0-D3(BJ) single points of the two unrelaxed fragments, in the DFT code (4 atoms): 13 s on 4 vCPUs (AMD EPYC)."]}